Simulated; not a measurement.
{"formula": "Rb2AgHg2Cl8", "space_group": "C2/m", "property": "phonon spectrum", "method": {"name": "harmonic phonons by finite displacements in r²SCAN+rVV10", "program": "The DFT code for the forces and phonopy 4.13 for the interpolation, with our own scripts for the force constants and sums", "known_error": "In our tests of r²SCAN on magnetic insulators, mostly with a U, the highest optical frequency at Γ, without any longitudinal shift, was typically 1% from the measured one and at worst 35% (17 crystals), and the entropy, which lacks the spins' part, up to 22% too low (4)."}, "notes": ["The force constants are from frozen waves at 8 distinct wavevectors, on a superlattice that is at least 13 Å across.", "Its magnetic state has less symmetry than its space group, as has any distortion that comes with it, which can split modes, and where it makes two kinds of one named point, the softer is listed.", "The LO–TO splitting is from Born charges and ε∞ found by perturbation theory with PBEsol+U, on the crystal as relaxed in PBEsol+U, with a U of 5 eV on Ag, so the longitudinal modes and the highest frequency are less sure than the rest.", "The optical frequencies at Γ are without the shift of the longitudinal modes.", "The sums over the modes are given whether or not the crystal survives to each temperature, and leave out anharmonicity, thermal expansion and the spins' part.", "An instability between the calculated wavevectors could be missed, as could a weak one to a uniform strain.", "The Debye temperature is that of a Debye spectrum with the same mean frequency, and can lie far from the usual one, which rests on the sound waves.", "The dispersion's lines are in the reciprocal axes of the conventional cell, and run from Γ up to the wave that doubles the primitive cell. A point with * is interpolated, which is least sure for the lowest branches, and can make a real mode imaginary. At ζ = 0 the longitudinal modes have their shift for that direction. The moments make some equivalent directions unlike. Each line is only one of those, and its indices don't say which.", "Wavevectors q are in the reciprocal axes of the conventional cell.", "The values leave out spin–orbit coupling.", "The remaining notes are on the crystal's structure and ground state.", "Without a U, the gap in r²SCAN+rVV10 of a compound with moments on an open d shell can be several times too narrow.", "r²SCAN+rVV10 can choose the wrong magnetic order, or give one to a crystal that really has none."], "values": {"has_imaginary_modes": false, "highest_frequency_cm-1": 347, "optical_frequencies_at_gamma_cm-1": [23, 40, 45, 48, 51, 53, 54, 55, 66, 73, 73, 76, 79, 80, 85, 86, 91, 106, 108, 117, 117, 125, 127, 144, 148, 148, 170, 175, 185, 255, 267, 280, 285, 291, 336, 343], "highest_longitudinal_frequency_at_gamma_cm-1": 346, "frequencies_at_zone_boundary_cm-1": {"q = (0, 0, 1/2)": [13, 26, 27, 29, 35, 39, 40, 48, 55, 58, 60, 64, 71, 72, 76, 77, 85, 86, 87, 104, 105, 110, 121, 122, 124, 138, 143, 148, 152, 176, 178, 185, 255, 267, 280, 289, 291, 338, 343], "q = (1, 0, 0)": [24, 28, 29, 37, 40, 42, 48, 48, 56, 61, 63, 66, 69, 73, 75, 78, 82, 92, 94, 101, 103, 104, 114, 115, 117, 127, 147, 149, 152, 167, 177, 184, 257, 268, 281, 288, 289, 338, 346], "q = (1/2, 1/2, 1/2)": [25, 29, 35, 36, 39, 42, 51, 54, 54, 61, 64, 68, 71, 75, 76, 77, 86, 90, 92, 96, 107, 109, 121, 124, 125, 130, 131, 150, 151, 161, 166, 200, 227, 269, 274, 284, 292, 339, 342], "q = (1, 0, 1/2)": [25, 25, 36, 38, 38, 45, 50, 51, 56, 58, 60, 64, 69, 74, 75, 82, 82, 87, 90, 101, 103, 113, 118, 121, 124, 125, 129, 146, 158, 168, 175, 184, 257, 268, 280, 288, 290, 338, 346], "q = (1/2, 1/2, 0)": [26, 27, 29, 40, 42, 43, 47, 53, 56, 58, 64, 69, 70, 73, 76, 78, 84, 88, 88, 99, 108, 112, 115, 122, 125, 128, 143, 148, 150, 160, 165, 201, 227, 269, 275, 281, 292, 339, 343]}, "dispersion_cm-1": {"(ζ, 0, 0)": {"ζ = 0": [0, 0, 0, 23, 40, 45, 49, 52, 53, 54, 55, 66, 73, 73, 76, 80, 82, 85, 86, 94, 106, 108, 117, 117, 125, 127, 146, 148, 148, 173, 175, 185, 255, 267, 284, 285, 292, 343, 347], "ζ = 1/2*": [17, 20, 25, 36, 39, 44, 44, 48, 51, 56, 60, 69, 70, 72, 75, 78, 80, 87, 93, 95, 107, 108, 113, 114, 123, 128, 147, 147, 154, 170, 177, 185, 256, 268, 281, 286, 294, 339, 347], "ζ = 1": [24, 28, 29, 37, 40, 42, 48, 48, 56, 61, 63, 66, 69, 73, 75, 78, 82, 92, 94, 101, 103, 104, 114, 115, 117, 127, 147, 149, 152, 167, 177, 184, 257, 268, 281, 288, 289, 338, 346]}, "(0, ζ, 0)": {"ζ = 0": [0, 0, 0, 23, 40, 45, 48, 53, 54, 55, 56, 66, 73, 76, 77, 79, 80, 86, 87, 91, 106, 108, 117, 117, 125, 127, 144, 148, 149, 170, 175, 185, 255, 270, 280, 285, 291, 336, 343], "ζ = 1/2*": [25, 27, 28, 33, 45, 50, 51, 51, 59, 60, 62, 65, 70, 76, 77, 78, 83, 87, 91, 97, 107, 113, 114, 121, 126, 127, 142, 148, 151, 158, 166, 200, 227, 269, 273, 288, 288, 338, 344], "ζ = 1": [24, 28, 29, 37, 40, 42, 48, 48, 56, 61, 63, 66, 69, 73, 75, 78, 82, 92, 94, 101, 103, 104, 114, 115, 117, 127, 147, 149, 152, 167, 177, 184, 257, 268, 281, 288, 289, 338, 346]}, "(0, 0, ζ)": {"ζ = 0": [0, 0, 0, 23, 40, 45, 49, 51, 54, 55, 58, 66, 73, 73, 76, 80, 82, 85, 86, 106, 107, 108, 117, 125, 127, 135, 145, 148, 148, 175, 177, 185, 255, 267, 283, 285, 292, 338, 343], "ζ = 1/4*": [9, 14, 23, 24, 38, 41, 45, 49, 54, 56, 59, 66, 71, 75, 75, 78, 83, 85, 87, 105, 105, 109, 118, 124, 125, 136, 144, 148, 150, 175, 177, 185, 255, 267, 281, 287, 292, 338, 343], "ζ = 1/2": [13, 26, 27, 29, 35, 39, 40, 48, 55, 58, 60, 64, 71, 72, 76, 77, 85, 86, 87, 104, 105, 110, 121, 122, 124, 138, 143, 148, 152, 176, 178, 185, 255, 267, 280, 289, 291, 338, 343]}}, "density_of_states": {"bin_width_cm-1": 20, "percent_of_modes": [1, 11, 14, 16, 10, 10, 7, 7, 5, 2, 0, 1, 1, 5, 6, 0, 3, 3]}, "mean_frequency_cm-1": 126, "mean_frequency_by_element_cm-1": {"Rb": 73, "Ag": 118, "Hg": 66, "Cl": 155}, "debye_temperature_of_the_mean_frequency_K": 242, "widest_gap_cm-1": 42, "branch_groups": [{"branches": 31, "range_cm-1": [0, 178], "kinetic_energy_percent": {"Cl": 55, "Rb": 19, "Hg": 18}}, {"branches": 1, "range_cm-1": [184, 201], "kinetic_energy_percent": {"Cl": 99}}, {"branches": 1, "range_cm-1": [227, 257], "kinetic_energy_percent": {"Cl": 98}}, {"branches": 4, "range_cm-1": [267, 294], "kinetic_energy_percent": {"Cl": 84, "Ag": 16}}, {"branches": 2, "range_cm-1": [336, 347], "kinetic_energy_percent": {"Cl": 76, "Hg": 24}}], "zero_point_energy_meV_per_atom": 23.4, "vibrational_free_energy_meV_per_atom": {"50 K": 22, "100 K": 14, "200 K": -16, "298 K": -56, "600 K": -224, "1000 K": -506}, "vibrational_entropy_J_per_K_mol_atoms": {"50 K": 9.4, "100 K": 20.3, "200 K": 34.9, "298 K": 44.2, "600 K": 61.2, "1000 K": 73.9}, "isochoric_heat_capacity_J_per_K_mol_atoms": {"50 K": 12.4, "100 K": 18.7, "200 K": 22.8, "298 K": 23.9, "600 K": 24.7, "1000 K": 24.8}, "isochoric_specific_heat_at_298_K_J_per_g_K": 0.322, "mean_on_site_force_constant_N_per_m": {"Rb": 30, "Ag": 138, "Hg": 133, "Cl": 66}, "rms_displacement_along_one_axis_at_298_K_Å": {"Rb": 0.162, "Ag": 0.142, "Hg": 0.182, "Cl": 0.175}, "rms_displacement_along_one_axis_at_0_K_Å": {"Rb": 0.056, "Ag": 0.046, "Hg": 0.048, "Cl": 0.067}, "rms_displacement_by_axis_at_298_K_Å": {"Rb": {"a": 0.149, "b": 0.173, "c": 0.16}, "Ag": {"a": 0.151, "b": 0.13, "c": 0.153}, "Hg": {"a": 0.141, "b": 0.229, "c": 0.169}, "Cl": {"a": 0.151, "b": 0.206, "c": 0.17}}}, "structure": {"cell": {"a": 11.448, "b": 6.808, "c": 9.508, "beta": 107.69}, "sites": [["Rb", "4i", 0.4017, 0, 0.1739], ["Ag", "2a", 0, 0, 0], ["Hg", "4i", 0.1381, 0, 0.399], ["Cl", "4i", 0.0766, 0, 0.698], ["Cl", "4i", 0.3508, 0, 0.5054], ["Cl", "8j", 0.1428, 0.2489, 0.1387]], "relaxed_in": "r²SCAN+rVV10", "starting_structure": "a calculated one, made by putting other elements into a structure from the Materials Project or the Crystallography Open Database and relaxing it with the learned potential PET-OMat"}, "ground_state": {"method": "r²SCAN+rVV10", "program": "dft", "energy_above_hull_meV_per_atom": 13, "magnetic_order": "antiferromagnetic"}, "notes_on_the_results": {"notes": ["The zone's boundary is listed only where a wave doubles the cell. The softest mode there has 53% of its kinetic energy on Hg, 23% on Cl and 16% on Rb, and moves the atoms mostly along b. Hg moves furthest.", "The forces are those of its calculated antiferromagnetic order at 0 K."]}, "run_times": {"this_property": ["r²SCAN+rVV10 single point, 190 runs (spin-polarised): from 26 s (26 atoms, 96 k-points) to 5.9 min (52 atoms, 48 k-points) on 16 vCPUs, summing to 7.6 h.", "PBEsol+U single point, 4 runs (26 atoms, spin-polarised): from 15 s (18 k-points) to 71 s (72 k-points) on 16 vCPUs (Intel Xeon), summing to 2.4 min.", "PBEsol+U search for the lowest filling of the orbitals (26 atoms, 6 k-points, spin-polarised, light settings): 49 s on 4 vCPUs (Intel Xeon).", "PBEsol+U relaxation (26 atoms, 30 k-points, spin-polarised, 9 steps): 84 s on 16 vCPUs (Intel Xeon).", "PBEsol+U single point with band energies, 2 runs (26 atoms, 72 k-points, spin-polarised): 28 s (bands at 60 k-points) and 2.2 min (bands at 112 k-points) on 16 vCPUs.", "PBEsol+U DFPT permittivity and Born charges with their ground state (26 atoms, 72 k-points, spin-polarised): 32 min on 32 vCPUs (Intel Xeon).", "phonopy, phonon spectrum and thermal properties from given force constants (13 atoms): 9 s on 4 vCPUs (Intel Xeon).", "phonopy, phonon density of states from given force constants (13 atoms): 5 s on 4 vCPUs (Intel Xeon).", "phonopy, phonon dispersion from given force constants (13 atoms): 2 s on 4 vCPUs (Intel Xeon).", "Together these used 141 vCPU-hours."]}}